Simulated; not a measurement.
{"formula": "Na2TeO3", "space_group": "P2_1/c", "property": "band gap under pressure", "method": {"name": "r²SCAN, from cells of slightly less and more volume with the shape and atoms relaxed, at 0 K", "program": "dft", "known_error": "In our tests of r²SCAN on nine mostly stiff crystals without moments, the gap's dE/d ln V was on average 1.0 eV from the measured one and its dE/dP 7 meV per GPa, though a soft crystal's error per GPa can be many times that."}, "notes": ["The slopes leave out spin–orbit coupling, which can change them.", "The remaining notes are on the crystal's structure and ground state.", "The gap in r²SCAN is typically 20 to 30% too narrow, by our tests."], "caution": "The crystal's structure or ground state is in some doubt; see the notes after the results.", "values": {"gap_slope_with_pressure_meV_per_GPa": -51.8, "gap_slope_with_log_volume_eV": 2.05, "least_direct_gap_slope_with_log_volume_eV": 1.96, "hydrostatic_bulk_modulus_GPa": 39.6}, "structure": {"cell": {"a": 4.937, "b": 10.231, "c": 6.84, "beta": 91.95}, "sites": [["Na", "4e", 0.2435, 0.2468, 0.4051], ["Na", "4e", 0.2549, 0.5866, 0.8589], ["Te", "4e", 0.2387, 0.5825, 0.3327], ["O", "4e", 0.14, 0.0954, 0.1501], ["O", "4e", 0.2511, 0.0631, 0.6645], ["O", "4e", 0.2719, 0.7164, 0.145]], "relaxed_in": "r²SCAN", "starting_structure": "a measured one from the Crystallography Open Database"}, "ground_state": {"method": "r²SCAN", "program": "dft", "energy_above_hull_meV_per_atom": 0, "band_gap_eV": 3.69, "band_gap_with_spin_orbit_eV": 3.65, "magnetic_order": "none"}, "notes_on_the_results": {"notes": ["With 2% less and more volume (steps of 0.02 in ln V), and the shape and atoms relaxed, the pressure changes by +0.84 and −0.75 GPa, which is a bulk modulus of 39.6 GPa. Each 1% of volume changes a by 0.31%, b by 0.28% and c by 0.40%, and the angles too.", "The r²SCAN gap changes by −43 meV when squeezed and by +39 meV when stretched, so dE/d ln V is 2.05 eV and dE/dP is −51.8 meV per GPa.", "The least direct gap changes by −40 meV when squeezed and by +38 meV when stretched, so its dE/d ln V is 1.96 eV and its dE/dP is −49.6 meV per GPa.", "The remaining notes are on the crystal's structure and ground state.", "Learned potentials relaxed some other structures of this formula and put them higher, and DFT didn't calculate them, so one may still be lower."]}, "run_times": {"this_property": ["r²SCAN relaxation in a fixed cell, 7 runs (24 atoms, 120 k-points): from 14 s (2 steps) to 35 s (5 steps) on 16 vCPUs (AMD EPYC), summing to 2.9 min.", "r²SCAN single point with band energies, 3 runs (24 atoms, 36 k-points): from 8 s (bands at 38 k-points) to 13 s (bands at 52 k-points) on 16 vCPUs, summing to 32 s.", "Together these used 54 vCPU-minutes."]}}